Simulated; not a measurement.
{"formula": "HfPdSn", "space_group": "F-43m", "property": "relaxed structure and ground state", "method": {"name": "r²SCAN", "program": "VASP 6.6.1", "in_general": "The crystal is relaxed with density functional theory in VASP, a plane-wave PAW code, using r²SCAN, a meta-GGA functional, with spin. DFT starts from a learned potential's guess (PET-MAD or PET-OMat) where that lies near the starting structure, and from the starting structure too where the guess goes far. A few collinear magnetic orders are tried wherever a moment survives, and the relaxation keeps the starting symmetry unless such an order lowers it. All this is at 0 K, for perfectly ordered crystals, without zero-point energy, spin–orbit coupling, a Hubbard U or long-range dispersion forces. VASP gives the energies, forces and stresses, and our own optimiser moves the atoms and the cell, with the stress corrected for the finite cutoff.", "caveats": ["In tests, the formation energies of hafnium's oxides and nitrides differed by up to 0.07 eV per atom between programs that used the same functional."]}, "values": {"volume_Å3_per_atom": 21.01, "density_g_per_cm3": 10.63, "formation_energy_eV_per_atom": -0.78, "cohesive_energy_eV_per_atom": 5.36, "band_gap_eV": 0.49, "least_direct_gap_eV": 1.56, "magnetic_order": "none"}, "structure": {"cell": {"a": 6.317}, "sites": [["Hf", "4a", 0, 0, 0], ["Pd", "4c", 0.25, 0.25, 0.25], ["Sn", "4b", 0.5, 0.5, 0.5]], "relaxed_in": "r²SCAN", "starting_structure": "a measured one from the Crystallography Open Database", "before_relaxation": {"space_group": "F-43m", "cell": {"a": 6.299}, "sites": [["Hf", "4a", 0, 0, 0], ["Pd", "4c", 0.25, 0.25, 0.25], ["Sn", "4b", 0.5, 0.5, 0.5]]}}, "measured": ["Measured at an unlisted temperature: a = 6.299 Å (Marazza et al., Journal of the Less-Common Metals 39, 341, 1975; COD 1527754). The relaxed volume is 0.9% larger."], "notes_on_the_results": {"notes": ["Relaxed HfPdSn: space group F-43m, 3 atoms in the primitive cell, 21.01 Å³ per atom, 10.63 g/cm³", "Neighbours: Hf has 4 Pd at 2.74 Å and 6 Sn at 3.16 Å. Pd has 4 Hf at 2.74 Å and 4 Sn at 2.74 Å. Sn has 4 Pd at 2.74 Å and 6 Hf at 3.16 Å.", "Formation energy: −0.780 eV per atom, from hcp Hf (space group P6_3/mmc), fcc Pd (space group Fm-3m, ferromagnetic in r²SCAN, unlike the real metal; the moments lower it by about 10 meV per atom) and grey Sn (space group Fd-3m).", "Cohesive energy: 5.36 eV per atom, from free atoms. The elements' own are Hf 6.43, Pd 4.09, Sn 3.22. These all leave out spin–orbit coupling, which usually lowers a free atom's energy more than a bound one's, and so would probably lower the crystal's cohesive energy.", "Magnetism: no moments survive from a start with parallel spins.", "Band gap (r²SCAN): 0.49 eV, indirect, from Γ to X. The least direct gap is 1.56 eV, at X."]}, "run_times": {"this_calculation": ["VASP, r²SCAN single point, 3 runs (3 atoms): from 23 s (4×4×4 k-mesh, spin-polarised, light settings) to 32 s (8×8×8 k-mesh) on 4 vCPUs (Intel Xeon), summing to 85 s.", "The learned potential PET-OMat, finite-difference Hessian to precondition DFT's relaxation (3 atoms): 8 s on 4 vCPUs (AMD EPYC).", "VASP, r²SCAN relaxation (3 atoms, 6×6×6 k-mesh, 1 step): 32 s on 4 vCPUs (Intel Xeon).", "VASP, r²SCAN single point with band energies (3 atoms, 7×7×7 k-mesh, bands at 78 k-points): 58 s on 4 vCPUs (Intel Xeon).", "Together these used 12 vCPU-minutes."]}}